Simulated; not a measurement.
{"formula": "LaSc4Se6", "space_group": "Cmcm", "property": "plasma frequency and Fermi velocity", "method": {"name": "r²SCAN", "program": "The DFT code and BoltzTraP2 26.3.1", "known_error": "In our tests on 28 metals, its plasma frequencies missed the measured ones by 13% in the median and were mostly too high, most of all in the magnets Fe and FeSn, at 1.7 and 2.6 times the measured."}, "notes": ["BoltzTraP2 interpolated the bands from 603 irreducible k-points. The sums over the Fermi surface are at 300 K, without spin–orbit coupling. The plasma frequency is Drude's, unscreened. All electrons are taken to have one mean free path λ, which isn't calculated. Correlations that make electrons heavier are left out."], "structure": {"cell": {"a": 3.929, "b": 12.754, "c": 19.952}, "sites": [["La", "4c", 0, 0.1551, 0.25], ["Sc", "8f", 0, 0.0943, 0.623], ["Sc", "8f", 0, 0.3571, 0.5381], ["Se", "4a", 0, 0, 0], ["Se", "4c", 0, 0.83, 0.25], ["Se", "8f", 0, 0.2677, 0.0877], ["Se", "8f", 0, 0.4573, 0.6585]], "relaxed_in": "r²SCAN", "starting_structure": "a calculated one from the Alexandria database"}, "values": {"plasma_frequency_eV": 2.72, "rms_fermi_velocity_1e5_m_per_s": 3.95, "resistivity_times_mean_free_path_1e-16_ohm_m2": 27.7, "lowest_plasma_frequency_eV": 0.88, "highest_plasma_frequency_eV": 3.3, "resistivity_times_mean_free_path_along_best_axis_1e-16_ohm_m2": 19.2, "resistivity_times_mean_free_path_along_worst_axis_1e-16_ohm_m2": 212}, "ground_state": {"method": "r²SCAN", "program": "dft", "energy_above_hull_meV_per_atom": 18, "magnetic_order": "none"}, "notes_on_the_results": {"notes": ["The plasma frequency is 3.30 eV along a, 3.24 along b and 0.88 along c, with a root mean square of 2.72. On their own k-mesh, these sums have 0.41 states per eV and atom at the Fermi level.", "The resistivity times λ is 19.2 × 10⁻¹⁶ Ω m² along a, 19.4 along b and 212 along c, with a harmonic mean of 27.7."]}, "run_times": {"this_property": ["r²SCAN single point with band energies, 7 runs (22 atoms, 90 k-points): from 23 s (bands at 44 k-points) to 1.9 min (bands at 320 k-points) on 16 vCPUs (AMD EPYC), summing to 9.5 min.", "BoltzTraP2, band interpolation and Boltzmann transport, 4 runs (22 atoms, 10 bands): from 2 s (44 irreducible k-points) to 4 s (603 irreducible k-points) on 4 vCPUs (AMD EPYC), summing to 11 s.", "Together these used 2.5 vCPU-hours."]}}